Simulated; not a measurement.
{"formula": "Hg3CrO5", "space_group": "Pca2_1", "property": "relaxed structure and formation energy", "method": {"name": "r²SCAN+U (U = 1 eV on Cr)", "program": "dft", "known_error": "On oxides and halides with a U in our tests, it missed measured formation enthalpies by 0.03 eV per atom and volumes by 1% on average. Its competing phases and elements may have used any of our builds. Put on one zero, their energies agreed within 0.13 meV per atom in nine of ten, but about one magnetic run in fifty ended in another state."}, "notes": ["The values with spin–orbit coupling rest on a further run, with no atom moved. All the others leave it out.", "The hull is built from a list of measured and predicted phases of these elements, in the same method. Most of those were relaxed by a learned potential and then loosely by DFT, which in a few left the potential's cell as it was.", "The energies of the metals with a U, and of O₂, F₂ and Cl₂, each have a shift that is fitted to measured formation enthalpies.", "A label such as Hg1 counts that element's sites, in the structure's order.", "The formation energy is relative to solid Hg, Cr's fitted energy and O₂'s fitted energy.", "Our list of phases has no other structure of this formula, so none was compared.", "In our tests on oxides, the gap in r²SCAN with a U missed measured ones by 0.5 eV on average, and was about as often too wide as too narrow."], "values": {"formation_energy_eV_per_atom": -1.006, "energy_above_hull_meV_per_atom": 5, "band_gap_eV": 1.94, "gap_is_direct": true, "least_direct_gap_eV": 1.94, "density_g_per_cm3": 8.58, "volume_Å3_per_atom": 15.78, "magnetic_order": "none", "formation_energy_with_spin_orbit_eV_per_atom": -1.0, "band_gap_with_spin_orbit_eV": 1.94, "least_direct_gap_with_spin_orbit_eV": 1.94, "dimensions_of_bonding": 3, "is_polar": true, "nearest_neighbours_Å": {"Cr–O": 1.61, "Hg–O": 2.05}, "neighbours": {"Hg1": "5 O (2 at 2.05 to 2.06 and 3 at 2.71 to 2.82 Å, the nearest two 172° apart) [2 more O at 2.92 to 2.94 Å]", "Hg2": "3 O (1 at 2.21, 1 at 2.64 and 1 at 2.68 Å) and 1 Hg at 2.55 Å [HgO₃, with angles of 76 and 77°; 2 more O at 3.14 to 3.15 Å]", "Hg3": "4 O at 2.29 to 2.70 Å and 1 Hg at 2.58 Å [HgO₄, all to one side, with angles of 69 to 136°; 1 more O at 3.08 Å]", "Hg4": "3 O (1 at 2.22, 1 at 2.51 and 1 at 2.54 Å) and 1 Hg at 2.55 Å [HgO₃, with angles of 79 and 87°]", "Hg5": "3 O (1 at 2.18, 1 at 2.82 and 1 at 2.83 Å) and 1 Hg at 2.58 Å [HgO₃, with angles of 79, 81 and 119°; 1 more O at 2.98 Å]", "Hg6": "6 O (2 at 2.05 and 4 at 2.75 to 2.90 Å, the nearest two 174° apart) [1 more O at 3.02 Å]", "Cr1 and Cr2": "4 O at 1.61 to 1.69 Å [CrO₄ tetrahedron]", "O1 and O6": "1 Cr at 1.66 Å and 3 Hg at 2.51 to 2.83 Å", "O2 and O9": "1 Cr at 1.65 to 1.69 Å and 3 Hg (1 at 2.29 to 2.53 and 2 at 2.68 to 2.92 Å)", "O3": "4 Hg (3 at 2.05 to 2.21 and 1 at 2.70 Å)", "O4": "3 Hg (2 at 2.05 and 1 at 2.18 Å)", "O5": "1 Cr at 1.61 Å", "O7": "1 Cr at 1.64 Å and 2 Hg at 2.54 and 2.82 Å", "O8": "1 Cr at 1.61 Å and 1 Hg at 2.82 Å (Cr–O–Hg 93°)", "O10": "1 Cr at 1.69 Å and 1 Hg at 2.22 Å (Cr–O–Hg 141°)"}, "shortest_distances_of_other_pairs_Å": {"Hg–Cr": 3.3}, "lowest_mixture_of_other_formulas": [{"formula": "HgO", "space_group": "Pnma", "share_of_atoms": 0.667, "formation_energy_eV_per_atom": -0.477, "structure_is_from": "the Materials Project"}, {"formula": "CrO2", "space_group": "P4_2/mnm", "share_of_atoms": 0.333, "formation_energy_eV_per_atom": -2.077, "structure_is_from": "the Materials Project"}], "energy_above_that_mixture_meV_per_atom": 5}, "structure": {"cell": {"a": 11.522, "b": 9.437, "c": 10.45}, "sites": [["Hg", "4a", 0.09, 0.2495, 0], ["Hg", "4a", 0.0866, 0.5792, 0.1752], ["Hg", "4a", 0.0886, 0.6673, 0.8417], ["Hg", "4a", 0.136, 0.8418, 0.1538], ["Hg", "4a", 0.1172, 0.9367, 0.8154], ["Hg", "4a", 0.2443, 0.267, 0.251], ["Cr", "4a", 0.1347, 0.0552, 0.5003], ["Cr", "4a", 0.1465, 0.5524, 0.5028], ["O", "4a", 0.0176, 0.9929, 0.5732], ["O", "4a", 0.0278, 0.5117, 0.4156], ["O", "4a", 0.0925, 0.3449, 0.1776], ["O", "4a", 0.1104, 0.1679, 0.82], ["O", "4a", 0.1246, 0.2255, 0.4917], ["O", "4a", 0.1341, 0.493, 0.6517], ["O", "4a", 0.1449, -0.0061, 0.354], ["O", "4a", 0.1534, 0.7223, 0.5091], ["O", "4a", 0.2339, 0.4937, 0.9337], ["O", "4a", 0.2448, 0.0213, 0.0865]], "relaxed_in": "r²SCAN+U (U = 1 eV on Cr)", "before_relaxation": {"source": "a calculated one from the Materials Project", "space_group": "Pca2_1", "cell": {"a": 11.82, "b": 9.638, "c": 10.68}, "sites": [["Hg", "4a", 0.0904, 0.2452, 0], ["Hg", "4a", 0.0939, 0.5746, 0.1676], ["Hg", "4a", 0.0974, 0.661, 0.8309], ["Hg", "4a", 0.1145, 0.8447, 0.1758], ["Hg", "4a", 0.1215, 0.9318, 0.8186], ["Hg", "4a", 0.2476, 0.2647, 0.2496], ["Cr", "4a", 0.1363, 0.0525, 0.4997], ["Cr", "4a", 0.1436, 0.5516, 0.4992], ["O", "4a", 0.0185, 0.9948, 0.5736], ["O", "4a", 0.0247, 0.5053, 0.4198], ["O", "4a", 0.0966, 0.3422, 0.1759], ["O", "4a", 0.1091, 0.1637, 0.82], ["O", "4a", 0.1337, 0.2225, 0.5002], ["O", "4a", 0.1375, 0.4988, 0.6506], ["O", "4a", 0.1397, 0.0015, 0.3488], ["O", "4a", 0.1477, 0.7207, 0.4987], ["O", "4a", 0.2386, 0.4936, 0.928], ["O", "4a", 0.2459, 0.005, 0.0775]]}}, "notes_on_the_results": {"notes": ["DFT reaches this structure both by itself and after a learned potential has taken the relaxation's first steps. No distortion of lower symmetry was looked for, except any that an order of spins or orbitals brings, so the crystal may be unstable against one.", "Through its 3 to 6 O, each Hg shares a face with 0 to 1 Hg, edges with 0 to 1 Hg and 0 to 1 Cr, and corners with 3 to 9 Hg (Hg–O–Hg 79 to 123°) and 1 to 4 Cr. Through its 4 O, Cr1 shares corners with 8 Hg. Through its 4 O, Cr2 shares an edge with 1 Hg, and corners with 7 Hg.", "The relaxed crystal is itself among the listed phases, one from the Materials Project, and the Materials Project or the COD lists a sample in its space group.", "No moments survive from a start with parallel spins.", "Occupations of the d shells' natural orbitals, out of 1 for each spin, with U = 1 eV on Cr: Cr1, 0.45, 0.44 × 2, 0.43 × 2 in both spins; Cr2, 0.45, 0.44, 0.43 × 3 in both spins.", "The band gap is direct, at the zone-boundary point k = (0, 0.5, 0). Here k is in the reciprocal axes of the conventional cell."]}, "run_times": {"relaxation_and_ground_state": ["The learned potential PET-OMat, first guess at the structure, which DFT may not use (72 atoms): 15 s on 4 vCPUs (Intel Xeon).", "r²SCAN+U single point, 3 runs (72 atoms, 8 k-points): from 32 s to 69 s (spin-polarised) on 16 vCPUs (Intel Xeon), summing to 2.4 min.", "r²SCAN+U relaxation, 3 runs (72 atoms): from 66 s (8 k-points, 9 steps) to 3.0 min (36 k-points, 2 steps) on 16 vCPUs (Intel Xeon), summing to 5.3 min.", "r²SCAN+U single point with band energies, 3 runs (72 atoms, 36 k-points): from 2.6 min to 4.6 min (both of those: bands at 13 k-points) on 16 vCPUs (Intel Xeon), summing to 11 min.", "r²SCAN+U+SOC single point with band energies (72 atoms, 8 k-points, bands at 12 k-points): 8.9 min on 16 vCPUs (Intel Xeon).", "Together these used 7.4 vCPU-hours."]}}